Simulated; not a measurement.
{"formula": "Ca2GaGeP", "space_group": "P2_1/m", "property": "orbital make-up of the electronic states", "method": {"name": "r²SCAN+rVV10, with Löwdin's projections of the states", "program": "our DFT code", "known_error": "In our tests on 61 crystals, our DFT code and VASP agreed within 0.05 eV on a centre and 1 point on a share nine times in ten, but another choice of orbitals often changes a share by 10 to 60% of itself, and typically moves a centre by 0.1 eV, or by 0.3 for an early metal's d and 0.7 for a metal's p."}, "notes": ["Our DFT code projects the states on free atoms' orbitals, made orthogonal by Löwdin's method, and our own script averages over energy, so counts and shares are approximate.", "A shell's centre is the mean energy of the middle 80% of its filled states, over all its element's atoms, and its marks are the means around their 10% and 90% points. Its count includes its share of the bonds, so a formally empty shell has one too.", "Energies are from the valence-band top, and states are counted down to −17 eV. A shell may have gaps between its marks, so its centre is a mean and needn't be a level. Weight in a distant band can pull a mark far out, and the centre too.", "The shares of the highest filled and the lowest empty state are means over any states that are degenerate with them. Those within 0.3 eV can differ, since a flatter band nearby can outweigh that state.", "The rest of the states lies in shells that aren't named, such as most elements' outer s, or in no orbital, as between the atoms. Most metals' empty p shells aren't projected on, so their neighbours' counts and shares take in part of that weight.", "The empty d shell of Ca is projected on for the shares, and not for the counts.", "The d shell of Ca is wide enough to take in part of the neighbours' states, so its weight in the filled states can be too high."], "caution": "The crystal's structure or ground state is in some doubt; see the notes after the results.", "structure": {"cell": {"a": 7.187, "b": 4.098, "c": 8.721, "beta": 106.81}, "sites": [["Ca", "2e", 0.1724, 0.25, 0.3989], ["Ca", "2e", 0.229, 0.25, 0.969], ["Ga", "2e", 0.4988, 0.25, 0.7282], ["Ge", "2e", 0.6996, 0.25, 0.3042], ["P", "2e", 0.8285, 0.25, 0.8225]], "relaxed_in": "r²SCAN+rVV10", "starting_structure": "a calculated one from the Alexandria database"}, "values": {"filled_shells": {"Ga 4s": {"electrons_per_atom": 1.1, "centre_eV": -7.45, "lower_mark_eV": -10.8, "upper_mark_eV": -4.2}, "Ga 4p": {"electrons_per_atom": 2.2, "centre_eV": null, "lower_mark_eV": null, "upper_mark_eV": -1.4}, "Ge 4s": {"electrons_per_atom": 1.5, "centre_eV": -8.17, "lower_mark_eV": -9.8, "upper_mark_eV": -3.9}, "Ge 4p": {"electrons_per_atom": 3.5, "centre_eV": -2.04, "lower_mark_eV": -5.1, "upper_mark_eV": -0.9}, "P 3p": {"electrons_per_atom": 4.6, "centre_eV": -2.48, "lower_mark_eV": -4.6, "upper_mark_eV": -1.1}}, "shares_within_0.3_eV_of_the_valence_band_top_percent": {"Ge 4p": 44, "P 3p": 34, "Ga 4p": 12, "Ca 3d": 7, "Ge 4s": 1, "the rest": 2}, "shares_within_0.3_eV_of_the_conduction_band_bottom_percent": {"Ca 3d": 38, "Ga 4p": 37, "Ge 4p": 8, "P 3p": 7, "Ga 4s": 2, "the rest": 8}, "shares_of_the_highest_filled_state_percent": {"Ge 4p": 47, "P 3p": 36, "Ga 4p": 13, "Ca 3d": 3, "the rest": 2}, "shares_of_the_lowest_empty_state_percent": {"Ca 3d": 42, "Ga 4p": 36, "P 3p": 5, "Ge 4p": 4, "Ga 4s": 3, "the rest": 10}}, "ground_state": {"method": "r²SCAN+rVV10", "program": "our DFT code", "energy_above_hull_meV_per_atom": 70, "magnetic_order": "none"}, "notes_on_the_results": {"notes": ["Part of Ga 4p lies far down, among the s bands, which pull its lower mark down to −9.5 eV, and can pull its centre too, which comes out at −4.08 eV, so neither is given as a value.", "The remaining notes are on the crystal's structure and ground state.", "In r²SCAN+rVV10, a gap as narrow as this crystal's is often half the real one, or less."]}, "run_times": {"this_property": ["Our DFT code, r²SCAN+rVV10 single point with density of states, 2 runs (10 atoms, 140 k-points, 784-point k-mesh for the density of states): 27 to 30 s each on 16 vCPUs (AMD EPYC).", "Of these, the runs added for the analysis of the shells (methods run: r²SCAN+rVV10) used 8.0 vCPU-minutes.", "Of these, the runs added for the analysis of the band edges (methods run: r²SCAN+rVV10) used 7.2 vCPU-minutes.", "A calculation may also rest on runs that weren't added for it."]}}